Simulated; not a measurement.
{"material": "amorphous SiO₂/largely crystalline HfO₂ with an oxide layer of 75% Al and 25% Hg", "family": "dipole layers between amorphous silica and largely crystalline hafnia", "design": {"dopant": "Al", "codopant": "Hg", "share": 25}, "added_cations_1e14_per_cm2": {"Al": 5.44, "Hg": 1.81}, "method": "Learned potentials made this structure. NEP89 quenched the two films, and PET-MAD relaxed them, and then, with every mass set to 25 u, melted the middle of the stack at 5000 K, held it at 3200 K for 4.5 ps, cooled it to 1400 K in 9 ps and then to 100 K, and relaxed it. r²SCAN at 500 eV (PAW, Γ point, dipole correction) then relaxed it for up to 12 steps, towards 0.12 eV/Å. Atoms tagged 0 stayed where the potentials put them, and those tagged 2 moved as one body. The undoped stacks' and crystalline oxides' values were calculated beforehand in the DFT code, with the same PAW files. A threshold shift is the vacuum step of a blank, which is the same stack with a layer of HfO₂, less this stack's.", "check_against_measurements": "This method missed its check: for six elements, differences between mean shifts were 0.32 V off, where 0.25 was allowed and predicting no change gives 0.44. That supports a large change's direction, and not its size. The other quantities are unchecked. Measured with Al alone, in other stacks: +40 mV for each 10¹⁴/cm² (Suarez-Segovia et al., IEEE Electron Device Letters), and +0.12 V for 0.56 nm of its oxide (Zheng et al., IEEE Transactions on Electron Devices, 2022). No measured shift was compared for Hg.", "limits": "There is no silicon channel, gate metal or fixed charge, and the layer was put at the interface by hand. The potentials have no explicit long-range electrostatics. PET-MAD's energies favour large dipoles more than r²SCAN's do, so it probably exaggerates differences between layers. The slab's free faces can set its gap. The melt's height is fixed by an assumed volume for each oxide, which the added thickness mostly repeats.", "note": "This is one small glass. Its step scatters from glass to glass by 0.6 to 1.2 V, depending on the layer, so only the mean of many is a prediction. A state's shares are as the DFT code divides it among the atoms, and another division would give other shares.", "zero_of_the_shifts": "The blank only adds HfO₂ to HfO₂, which should shift nothing, yet its vacuum step lies 0.26 ± 0.05 V from that of the stack with no layer, for an unknown cause. So the zero of these shifts is unsure by about that much, and those from the blank were mostly more negative than the measured ones.", "threshold_shift_of_all_cells_V": {"mean": -0.363, "standard_error": 0.088, "cells": 101, "mean_from_the_stack_with_no_layer": -0.082}, "r2SCAN": {"vacuum_step_hafnia_less_silica_eV": -0.764, "slab_gap_eV": 2.885, "highest_filled_state_shares": {"O": 0.95, "Si": 0.0, "Hf": 0.05, "Hg": 0.0, "Al": 0.0}, "lowest_empty_state_shares": {"O": 0.5, "Si": 0.02, "Hf": 0.04, "Hg": 0.41, "Al": 0.03}, "threshold_shift_V": -0.664, "largest_force_left_eV_per_angstrom": 0.067, "dopants": {"Al": {"effective_coordination_number": 3.82, "oxygen_bond_angstrom": 1.774, "share_of_its_oxygens_on_Si": 0.48, "share_of_its_oxygens_on_Hf": 0.57}, "Hg": {"effective_coordination_number": 2.91, "oxygen_bond_angstrom": 2.214, "share_of_its_oxygens_on_Si": 0.2, "share_of_its_oxygens_on_Hf": 0.8}}, "Si_O_Si_bridges": 42, "oxygens_on_one_Si": 12, "O_O_bonds": 0}, "structure_from_the_learned_potentials": {"cell_angstrom": [10.5, 10.5, 28.0], "elements": "O Si Si Si O O O Si O O O Si Si O Si O Si Si Si O Si O O Si O O O Si Si O O O O O Si O O Si O O Si O O O O Si O O Si O O O O Si O Si O O O Si Si O O Si O O O O O O O O O O O O O O O Hf O O O Hf O O O Hf O O Hf O Hf O O O O Hf O O O Hf O O Hf O O Hf Hf Hf O O O Hf O Hf O O O O O Hf Hf Hf Hf O O O Hf Hf O O Hf O O O Hf Hf Hf O Hf O O O O Hg Al Al O Al O O O O Al Al O Al O Hg O O O", "tags": "0011110000011011100100011010011000111010011111001101010011111000110111101221211111121212122121112112222112212112212122121212211112221222112122211111111111111111111", "positions_angstrom": [[3.377, 3.662, 5.684], [4.443, 4.417, 6.668], [6.847, 6.2, 8.884], [5.208, 1.127, 13.847], [1.736, 9.168, 19.053], [1.941, 6.957, 11.944], [4.053, 10.207, 8.133], [3.452, 9.07, 7.13], [10.32, 10.194, 5.498], [0.429, 7.787, 6.781], [9.6, 4.135, 6.996], [3.168, 0.565, 11.94], [4.916, 0.529, 9.253], [0.727, 4.237, 5.041], [5.11, 6.721, 13.385], [6.192, 4.798, 9.362], [0.648, 7.328, 11.087], [1.226, 7.245, 8.13], [0.24, 4.218, 8.114], [2.428, 1.966, 12.262], [5.361, 7.169, 6.613], [0.87, 9.965, 7.953], [9.397, 2.346, 5.007], [7.286, 7.77, 11.588], [0.53, 0.674, 10.178], [4.699, 8.564, 6.226], [10.359, 8.676, 11.573], [9.644, 3.925, 5.409], [10.428, 0.563, 8.628], [2.011, 9.957, 11.894], [8.892, 0.072, 9.175], [4.219, 6.012, 6.546], [7.773, 5.666, 7.64], [6.551, 6.678, 5.621], [0.465, 10.196, 11.528], [5.465, 2.051, 8.973], [10.448, 3.797, 9.651], [0.819, 9.331, 6.453], [6.112, 6.704, 14.614], [2.749, 7.837, 7.968], [1.814, 3.294, 5.887], [7.488, 6.951, 10.196], [4.116, 0.146, 13.168], [6.753, 4.167, 11.905], [4.54, 5.296, 12.788], [1.775, 3.115, 13.18], [6.019, 4.172, 6.276], [0.948, 5.666, 8.226], [7.687, 0.156, 10.281], [6.311, 10.261, 9.509], [9.992, 1.498, 7.375], [10.166, 6.014, 11.122], [1.41, 1.772, 5.477], [5.103, 3.59, 9.363], [2.364, 9.515, 6.002], [7.235, 5.285, 6.131], [6.554, 0.241, 13.794], [3.981, 0.613, 10.562], [0.816, 7.791, 9.561], [10.456, 4.411, 11.184], [5.216, 3.911, 12.155], [4.112, 3.984, 8.193], [5.928, 7.349, 8.141], [10.37, 1.303, 5.793], [4.373, 3.641, 10.798], [1.375, 4.317, 12.102], [1.483, 3.366, 7.485], [7.679, 9.387, 11.414], [7.712, 1.447, 11.237], [9.421, 3.609, 12.035], [2.874, 3.905, 14.116], [8.346, 4.826, 5.014], [9.122, 0.53, 15.088], [3.417, 5.29, 21.175], [10.416, 0.039, 21.172], [8.801, 1.175, 19.164], [6.916, 7.817, 20.985], [4.288, 4.124, 18.839], [3.926, 6.602, 17.005], [3.278, 7.865, 18.745], [5.205, 6.644, 19.332], [3.404, 0.759, 17.43], [2.571, 8.62, 16.818], [10.417, 3.816, 22.561], [10.116, 9.366, 17.617], [8.665, 2.522, 22.932], [7.087, 4.291, 17.785], [1.666, 1.153, 21.455], [5.249, 4.14, 15.886], [5.166, 7.775, 22.94], [3.417, 3.815, 22.558], [8.058, 8.765, 15.317], [5.168, 1.152, 21.455], [10.469, 6.582, 17.232], [1.733, 6.593, 19.314], [5.202, 8.971, 15.955], [3.415, 2.564, 20.972], [7.139, 3.32, 15.794], [5.148, 1.313, 19.168], [1.67, 4.962, 22.992], [3.416, 0.037, 21.169], [8.666, 6.408, 21.472], [1.666, 2.522, 22.926], [6.881, 6.927, 17.238], [1.562, 10.387, 17.213], [8.667, 10.219, 22.989], [10.417, 5.292, 21.179], [5.397, 0.231, 17.431], [10.416, 9.072, 22.568], [10.293, 2.399, 18.89], [5.74, 7.56, 12.13], [5.166, 2.521, 22.927], [10.409, 2.568, 20.974], [8.253, 9.824, 13.67], [5.167, 4.961, 22.991], [8.746, 0.282, 17.124], [10.408, 7.819, 20.986], [8.664, 7.776, 22.947], [5.078, 2.547, 13.03], [6.915, 2.565, 20.972], [3.638, 7.158, 14.096], [8.666, 1.155, 21.458], [8.69, 5.541, 17.54], [5.169, 6.404, 21.469], [6.918, 3.814, 22.56], [7.216, 9.665, 17.913], [4.922, 9.117, 18.716], [7.034, 1.489, 16.769], [6.702, 8.06, 18.963], [3.417, 9.07, 22.564], [6.918, 5.29, 21.177], [1.668, 10.218, 22.986], [0.138, 7.839, 18.842], [5.165, 10.217, 22.987], [1.664, 7.776, 22.939], [8.668, 4.963, 22.993], [5.309, 5.252, 17.717], [3.472, 2.362, 18.805], [6.917, 9.07, 22.567], [1.631, 1.584, 19.292], [1.667, 6.405, 21.469], [6.917, 0.037, 21.172], [3.414, 7.815, 20.984], [8.639, 6.992, 19.223], [1.055, 5.931, 14.532], [1.429, 5.037, 16.766], [2.335, 5.954, 13.326], [6.632, 7.914, 15.759], [10.498, 1.432, 17.143], [3.796, 3.184, 15.492], [0.633, 2.572, 14.124], [2.696, 3.3, 16.884], [10.106, 0.288, 12.806], [4.718, 1.607, 15.333], [0.21, 0.941, 14.45], [3.763, 7.902, 15.779], [7.592, 2.714, 14.03], [7.888, 2.885, 12.302], [9.862, 4.207, 18.385], [9.603, 6.361, 13.992], [1.4, 0.016, 15.272], [8.524, 4.844, 15.683], [8.219, 7.614, 12.925]]}, "structure_after_r2SCAN": {"cell_angstrom": [10.5, 10.5, 28.0], "elements": "O Si Si Si O O O Si O O O Si Si O Si O Si Si Si O Si O O Si O O O Si Si O O O O O Si O O Si O O Si O O O O Si O O Si O O O O Si O Si O O O Si Si O O Si O O O O O O O O O O O O O O O Hf O O O Hf O O O Hf O O Hf O Hf O O O O Hf O O O Hf O O Hf O O Hf Hf Hf O O O Hf O Hf O O O O O Hf Hf Hf Hf O O O Hf Hf O O Hf O O O Hf Hf Hf O Hf O O O O Hg Al Al O Al O O O O Al Al O Al O Hg O O O", "tags": "0011110000011011100100011010011000111010011111001101010011111000110111101221211111121212122121112112222112212112212122121212211112221222112122211111111111111111111", "positions_angstrom": [[3.377, 3.662, 5.684], [4.443, 4.417, 6.668], [6.851, 6.195, 8.868], [5.325, 1.015, 13.732], [1.85, 9.045, 18.875], [2.053, 6.889, 11.789], [4.053, 10.207, 8.133], [3.452, 9.07, 7.13], [10.32, 10.194, 5.498], [0.429, 7.787, 6.781], [9.6, 4.135, 6.996], [3.236, 0.505, 11.881], [4.963, 0.534, 9.203], [0.727, 4.237, 5.041], [5.186, 6.664, 13.238], [6.189, 4.801, 9.35], [0.701, 7.306, 11.058], [1.226, 7.245, 8.13], [0.24, 4.218, 8.114], [2.422, 1.851, 12.245], [5.361, 7.169, 6.613], [0.87, 9.965, 7.953], [9.397, 2.346, 5.007], [7.372, 7.732, 11.513], [0.533, 0.687, 10.16], [4.699, 8.564, 6.226], [10.44, 8.65, 11.612], [9.644, 3.925, 5.409], [10.428, 0.563, 8.628], [2.114, 9.872, 11.72], [8.918, 0.008, 9.11], [4.219, 6.012, 6.546], [7.773, 5.666, 7.64], [6.551, 6.678, 5.621], [0.555, 10.171, 11.482], [5.523, 2.045, 8.88], [10.438, 3.772, 9.632], [0.819, 9.331, 6.453], [6.211, 6.6, 14.443], [2.749, 7.837, 7.968], [1.814, 3.294, 5.887], [7.585, 6.92, 10.127], [4.193, 0.052, 13.085], [6.783, 4.102, 11.84], [4.567, 5.243, 12.664], [1.82, 3.061, 13.118], [6.019, 4.172, 6.276], [0.948, 5.666, 8.226], [7.722, 0.112, 10.207], [6.339, 10.235, 9.447], [9.992, 1.498, 7.375], [10.225, 5.988, 11.114], [1.41, 1.772, 5.477], [5.134, 3.565, 9.323], [2.364, 9.515, 6.002], [7.235, 5.285, 6.131], [6.652, 0.109, 13.641], [4.07, 0.667, 10.528], [0.77, 7.811, 9.537], [10.5, 4.384, 11.159], [5.249, 3.827, 12.09], [4.112, 3.984, 8.193], [5.928, 7.349, 8.141], [10.37, 1.303, 5.793], [4.393, 3.559, 10.746], [1.448, 4.238, 12.003], [1.483, 3.366, 7.485], [7.757, 9.346, 11.322], [7.765, 1.423, 11.124], [9.456, 3.609, 12.022], [2.981, 3.808, 13.995], [8.346, 4.826, 5.014], [9.2, 0.466, 14.969], [3.533, 5.154, 20.964], [10.532, -0.097, 20.96], [8.927, 1.051, 18.97], [7.031, 7.681, 20.773], [4.41, 3.996, 18.628], [4.038, 6.509, 16.802], [3.385, 7.746, 18.553], [5.314, 6.514, 19.128], [3.521, 0.637, 17.251], [2.644, 8.515, 16.631], [10.533, 3.68, 22.349], [10.24, 9.256, 17.433], [8.781, 2.386, 22.721], [7.196, 4.196, 17.604], [1.782, 1.017, 21.243], [5.35, 4.033, 15.699], [5.281, 7.639, 22.729], [3.533, 3.678, 22.346], [8.166, 8.693, 15.195], [5.284, 1.016, 21.243], [10.566, 6.47, 17.013], [1.844, 6.459, 19.091], [5.308, 8.872, 15.775], [3.531, 2.427, 20.76], [7.231, 3.198, 15.658], [5.258, 1.194, 18.981], [1.786, 4.826, 22.78], [3.532, -0.1, 20.957], [8.782, 6.272, 21.26], [1.781, 2.386, 22.714], [6.992, 6.817, 17.04], [1.671, 10.295, 17.047], [8.782, 10.083, 22.777], [10.533, 5.156, 20.968], [5.51, 0.116, 17.258], [10.531, 8.936, 22.356], [10.409, 2.289, 18.686], [5.811, 7.51, 11.993], [5.282, 2.385, 22.715], [10.525, 2.431, 20.762], [8.391, 9.75, 13.551], [5.283, 4.825, 22.779], [8.843, 0.153, 16.988], [10.523, 7.683, 20.774], [8.78, 7.64, 22.735], [5.123, 2.447, 12.938], [7.031, 2.429, 20.761], [3.728, 7.127, 13.93], [8.782, 1.019, 21.246], [8.8, 5.438, 17.35], [5.284, 6.268, 21.257], [7.034, 3.678, 22.348], [7.321, 9.543, 17.752], [5.028, 8.987, 18.522], [7.148, 1.38, 16.629], [6.803, 7.932, 18.77], [3.532, 8.934, 22.352], [7.034, 5.154, 20.965], [1.783, 10.081, 22.774], [0.255, 7.717, 18.634], [5.281, 10.081, 22.775], [1.78, 7.64, 22.727], [8.784, 4.827, 22.781], [5.412, 5.147, 17.521], [3.582, 2.242, 18.619], [7.032, 8.934, 22.355], [1.737, 1.443, 19.074], [1.782, 6.269, 21.257], [7.033, -0.099, 20.96], [3.53, 7.679, 20.772], [8.756, 6.865, 19.016], [1.185, 5.849, 14.364], [1.541, 4.922, 16.541], [2.459, 5.889, 13.166], [6.734, 7.818, 15.582], [10.602, 1.336, 16.938], [3.905, 3.058, 15.348], [0.666, 2.59, 14.089], [2.785, 3.168, 16.714], [10.221, 0.304, 12.738], [4.864, 1.49, 15.228], [0.291, 0.94, 14.406], [3.853, 7.833, 15.608], [7.632, 2.571, 13.898], [7.941, 2.831, 12.204], [9.978, 4.085, 18.159], [9.67, 6.233, 13.936], [1.521, -0.03, 15.102], [8.618, 4.737, 15.488], [8.308, 7.551, 12.826]]}, "run_times": ["melt and quench of 2 cells with the learned potential PET-MAD, 64 runs (163 atoms): 2,232 to 5,127 s each on 4 vCPUs (AMD EPYC, Intel Xeon).", "r²SCAN relaxation, 123 runs (163 atoms): 96 to 1,731 s each on 16 vCPUs (AMD EPYC, Intel Xeon).", "HSE06 single point, 3 runs (163 atoms): 412 to 767 s each on 16 vCPUs (AMD EPYC, Intel Xeon)."]}